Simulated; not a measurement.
{"formula": "CoIn2SnO6", "space_group": "R3", "property": "electronic permittivity and Born charges", "method": {"name": "HSE06 perturbation theory, with the ions held, on the structure from r²SCAN+U (U = 2.3 eV on Co), in its magnetic order and averaged over that order's domains", "program": "dft", "known_error": "In our tests of HSE06 on 15 magnetic insulators, beside four in which it gave no value or didn't finish, the electronic permittivity was typically 6% from the measured one, and no crystal's mean error was much over 10%, except in two compounds of Eu, whose values were 20 and 51% too high."}, "notes": ["The indices and the reflectance, at normal incidence, hold well below the gap and above the vibrations, and the polarisability is by Clausius and Mossotti's relation. A single permittivity is a mean over directions, and the single index and the reflectance follow from the mean electronic permittivity. The principal indices are listed lowest first, and the birefringence is their spread.", "Tensors have x along a and y in the plane of a and b, and a Born tensor is that of the atom at its site's listed position, with a row for each direction of the field. An element's sites are numbered in the structure's order.", "The structure's stability wasn't tested in HSE06.", "The values leave out spin–orbit coupling.", "The remaining notes are on the crystal's structure and ground state.", "In our tests on oxides, the gap in r²SCAN with a U missed measured ones by 0.5 eV on average, and was about as often too wide as too narrow.", "r²SCAN+U can choose the wrong magnetic order, or give one to a crystal that really has none."], "caution": "Some of these results are doubtful; see the notes after them.", "values": {"electronic_permittivity": 4.16, "refractive_index": 2.04, "principal_refractive_indices": [2.002, 2.058, 2.058], "birefringence": 0.056, "reflectance_below_the_gap": 0.117, "electronic_polarisability_Å3_per_formula_unit": 14.8, "electronic_permittivity_tensor": [[4.23, 0, 0], [0, 4.23, 0], [0, 0, 4.01]], "born_charges_e": [{"site": "Co", "mean": 2.33, "tensor": [[2.32, 0.05, 0], [-0.05, 2.32, 0], [0, 0, 2.36]]}, {"site": "In1", "mean": 3.36, "tensor": [[3.49, -0.13, 0], [0.13, 3.49, 0], [0, 0, 3.09]]}, {"site": "In2", "mean": 3.44, "tensor": [[3.4, -0.01, 0], [0.01, 3.4, 0], [0, 0, 3.51]]}, {"site": "Sn", "mean": 4.06, "tensor": [[4.11, 0.12, 0], [-0.12, 4.11, 0], [0, 0, 3.95]]}, {"site": "O1", "mean": -2.18, "tensor": [[-2.09, 0.15, -0.35], [0.18, -2.3, -0.08], [-0.41, -0.18, -2.16]]}, {"site": "O2", "mean": -2.21, "tensor": [[-2.16, -0.02, -0.4], [-0.03, -2.33, -0.23], [-0.51, -0.31, -2.14]]}]}, "structure": {"cell": {"a": 5.403, "c": 14.301}, "sites": [["Co", "3a", 0, 0, 0], ["In", "3a", 0, 0, 0.2167], ["In", "3a", 0, 0, 0.718], ["Sn", "3a", 0, 0, 0.5067], ["O", "9b", 0.012, 0.7123, 0.6056], ["O", "9b", 0.0205, 0.3131, 0.1075]], "relaxed_in": "r²SCAN+U (U = 2.3 eV on Co)", "starting_structure": "a calculated one from the Alexandria database"}, "ground_state": {"method": "r²SCAN+U", "program": "dft", "energy_above_hull_meV_per_atom": 26, "magnetic_order": "antiferromagnetic"}, "notes_on_the_results": {"notes": ["Where the gap without exact exchange is narrow or closed, as it is here, HSE06's electronic permittivity can be far off."]}, "run_times": {"this_property": ["HSE06 single point (20 atoms, 36 k-points, spin-polarised): 11 min on 16 vCPUs (AMD EPYC).", "HSE06 DFPT permittivity and Born charges with their ground state (20 atoms, 36 k-points, further k-points of its own for the field's response, spin-polarised): 22 min on 32 vCPUs (Intel Xeon).", "Together these used 14 vCPU-hours."]}}